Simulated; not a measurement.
{"formula": "CaLaNi4", "space_group": "F-43m", "property": "Bader charges", "method": {"name": "r²SCAN, with Bader's analysis of the density", "program": "our DFT code", "known_error": "In our tests on over 100 crystals, our DFT code's and VASP's mean charges of an element differed by 0.01 e in the median, and by about 0.3 e at most, in perchlorates, where our DFT code's match a calculation with all the electrons."}, "notes": ["A Bader charge is not an oxidation state: in a salt it's usually smaller, and in an alloy it also counts how the atoms share the space.", "Our own script averages the atoms' charges, and gives any maximum of the density on a bond between two like atoms of a non-metal or metalloid to those atoms.", "Electrons between the atoms, as in an electride, count as an atom's unless the density has a maximum there."], "values": {"mean_charges_e": {"Ca": 1.24, "La": 1.14, "Ni": -0.59}, "mean_basin_volumes_Å3": {"Ca": 12.1, "La": 20.1, "Ni": 15.3}}, "structure": {"cell": {"a": 7.208}, "sites": [["Ca", "4a", 0, 0, 0], ["La", "4c", 0.25, 0.25, 0.25], ["Ni", "16e", 0.6256, 0.6256, 0.6256]], "relaxed_in": "r²SCAN", "starting_structure": "a calculated one from the Open Quantum Materials Database"}, "ground_state": {"method": "r²SCAN", "program": "our DFT code", "energy_above_hull_meV_per_atom": 12, "magnetic_order": "none"}, "run_times": {"this_property": ["Our DFT code, r²SCAN single point with Bader charges (6 atoms, 1,024 k-points): 14 s on 4 vCPUs (AMD EPYC)."]}}